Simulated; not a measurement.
{"formula": "Mn2Pt2O7", "space_group": "Fd-3m", "property": "lattice thermal conductivity", "of": {"temperature_K": 600}, "method": {"name": "the phonons' Boltzmann equation with three-phonon, four-phonon and isotope scattering but none by electrons or spins, and wave-like tunnelling between branches, on forces from r²SCAN+U", "program": "The DFT code, phono3py 4.13 and FourPhonon 1.3, with our own scripts for the force constants", "known_error": "In our test on six metals, against the lattice's part in published calculations that have the electrons' scattering, three came within 15% and three were about 2 to 4 times too high, and four carbides and nitrides that we checked for their high values were 4 to 9 times too high."}, "notes": ["The crystal is taken as perfectly ordered, and any mixing of its elements on one kind of site, as in a solid solution, would usually lower the conductivity, and greatly if their masses differ widely.", "The conductivity is a mean over directions, for the perfect lattice as it is at 0 K, whether or not that survives to this temperature.", "The force constants were fitted to the forces in 32 randomly displaced supercells, without the long-range forces of Born charges, which need a gap.", "The forces are those of the ferromagnetic state that was calculated, at 0 K. Heat that the spins carry is left out, and so is their scattering of phonons. That scattering would lower the lattice's part, above all where the spins are disordered.", "The strongest bonds set the cubic forces' share, which says little of a loosely held atom.", "The carriers' medians are weighted by the heat that each mode carries, and that of the free path needn't be the product of the other two. These medians follow whichever modes still carry the heat, so more scattering can raise them.", "Branches are counted from the lowest at each wavevector.", "The phonons' mesh has 343 wavevectors, and a listed mode's share of the heat is that of all its equivalent wavevectors together. The modes nearest Γ also stand for the longer waves that the mesh misses, so their shares, and those of the lowest frequencies, depend on the mesh.", "Tunnelling between branches is in the conductivity, and is left out of the shares of the heat and of the medians.", "An element's sites are numbered in the order in which the structure lists them.", "The heat capacity and the diffusivity too are the vibrations' alone.", "The supercells' electrons are smeared by 0.2 eV, which weakens any anomaly that comes from the Fermi surface.", "Wavevectors q are in the reciprocal axes of the conventional cell.", "The values leave out spin–orbit coupling.", "The remaining notes are on the crystal's structure and ground state.", "r²SCAN+U can choose the wrong magnetic order, or give one to a crystal that really has none."], "caution": "Some of these results are doubtful; see the notes after them.", "values": {"conductivity_W_per_m_K": 4.0, "isotopically_pure_conductivity_W_per_m_K": 4.0, "conductivity_in_100_nm_grains_W_per_m_K": 3.2, "frequency_below_which_heat_is_carried_in_100_nm_grains_cm-1": {"50%": 85, "90%": 286}, "percent_of_heat_by_the_lowest_three_branches_in_100_nm_grains": 63, "lattice_thermal_diffusivity_mm2_per_s": 1.1, "isochoric_heat_capacity_MJ_per_m3_K": 3.57, "heat_carriers": {"median_free_path_nm": 18, "median_speed_km_per_s": 3.4, "median_lifetime_ps": 4.2, "percent_of_heat_capacity_that_carries_half_the_heat": 0.65}, "frequency_below_which_heat_is_carried_cm-1": {"50%": 75, "90%": 247}, "percent_of_heat_by_frequency_cm-1": {"0 to 50": 23, "50 to 100": 48, "100 to 150": 14, "150 to 200": 3, "200 to 250": 3, "250 to 300": 3, "300 to 350": 1, "350 to 400": 1, "over 400": 5}, "percent_of_heat_by_branch": {"1": 17, "2": 30, "3": 23, "4": 4, "5": 5, "6": 1, "7 to 66": 19}, "modes_that_carry_the_most_heat": [{"branch": 2, "at": "q = (2/7, 2/7, 0)", "equivalent_wavevectors": 12, "frequency_cm-1": 50, "speed_km_per_s": 3.6, "lifetime_ps": 22, "percent_of_heat": 7.4}, {"branch": 1, "at": "q = (1/7, 1/7, 1/7)", "equivalent_wavevectors": 8, "frequency_cm-1": 29, "speed_km_per_s": 3.5, "lifetime_ps": 26, "percent_of_heat": 7.1}, {"branch": 2, "at": "q = (1/7, 1/7, 1/7)", "equivalent_wavevectors": 8, "frequency_cm-1": 29, "speed_km_per_s": 3.5, "lifetime_ps": 26, "percent_of_heat": 7.1}, {"branch": 3, "at": "q = (2/7, 0, 0)", "equivalent_wavevectors": 6, "frequency_cm-1": 60, "speed_km_per_s": 6.0, "lifetime_ps": 11, "percent_of_heat": 6.2}, {"branch": 3, "at": "q = (3/7, 1/7, 1/7)", "equivalent_wavevectors": 24, "frequency_cm-1": 94, "speed_km_per_s": 5.1, "lifetime_ps": 4.1, "percent_of_heat": 5.1}, {"branch": 3, "at": "q = (1/7, 1/7, 1/7)", "equivalent_wavevectors": 8, "frequency_cm-1": 48, "speed_km_per_s": 5.6, "lifetime_ps": 6.5, "percent_of_heat": 4.7}, {"branch": 2, "at": "q = (3/7, 3/7, 1/7)", "equivalent_wavevectors": 24, "frequency_cm-1": 76, "speed_km_per_s": 3.3, "lifetime_ps": 9.8, "percent_of_heat": 4.5}, {"branch": 3, "at": "q = (2/7, 2/7, 0)", "equivalent_wavevectors": 12, "frequency_cm-1": 79, "speed_km_per_s": 5.3, "lifetime_ps": 3.6, "percent_of_heat": 2.6}], "heat_capacity_weighted_anharmonic_linewidth_percent_of_frequency": 5.4, "cubic_forces_at_classical_thermal_displacements_percent_of_harmonic": 17, "four_phonon_percent_of_heat_carrying_phonons_scattering": 11, "tunnelling_percent_of_conductivity": 17}, "structure": {"origin_choice": 2, "cell": {"a": 9.798}, "sites": [["Mn", "16c", 0, 0, 0], ["Pt", "16d", 0.5, 0.5, 0.5], ["O", "8a", 0.125, 0.125, 0.125], ["O", "48f", 0.4038, 0.125, 0.125]], "relaxed_in": "r²SCAN+U (U = 1.7 eV on Mn)", "starting_structure": "a calculated one from the Alexandria database"}, "ground_state": {"method": "r²SCAN+U", "program": "dft", "energy_above_hull_meV_per_atom": 58, "magnetic_order": "ferromagnetic"}, "notes_on_the_results": {"notes": ["In r²SCAN+U the crystal has no gap, or one of under 0.1 eV. Heat that electrons carry, which is most of a good metal's, is left out, and so is their scattering of phonons. In our test, InAs, InSb and black phosphorus, whose calculated gaps are under 0.1 eV, came within 13% of their measured conductivities. Cu, TiC and θ-TaN came within 15% of the lattice's part in published calculations that have that scattering, but W was 4 times as high. Al was about 2 to 3.5 times as high as published even without it. TiN, HfN, TaC and NbC, which were checked for their high values, were 4 to 9 times as high as published lattice parts.", "The conductivity would be 11% higher without four-phonon scattering, and unchanged in the relaxation-time approximation.", "Our own correction for the longest sound waves, which phono3py's mesh samples poorly, gives 12% of the conductivity.", "The grains' walls are taken to scatter every phonon. The conductivity in grains includes 0.68 W/(m K) of tunnelling, which was calculated again with the walls' scattering added to the modes' widths.", "Tunnelling isn't calculated again for the mean values without four-phonon scattering and with one isotope of each element, but is held at 0.68 W/(m K).", "By the fitted force constants, the lowest optical mode at Γ is 143 cm⁻¹, with 57% of its kinetic energy on Pt and 34% on Mn; and the lowest mode of the waves that double the cell, at X, is 45 cm⁻¹, with 53% of its kinetic energy on Pt and 39% on O (38% on O2). A mode can be low because its atoms are heavy, so these shares needn't show which atom is held most loosely.", "At 600 K its phonons are strongly damped. Heat then also shifts their frequencies, which is left out, and can change the value by a third or more.", "A separate calculation of its harmonic spectrum, by frozen waves, found no imaginary mode at its own wavevectors.", "The remaining notes are on the crystal's structure and ground state.", "The Mn ions lie on a symmetry axis and, by a rough count from the net moment, may have their d level partly filled, and no run started from a Jahn–Teller distortion that alternates from ion to ion. So r²SCAN+U could have missed a gap that needs such a distortion, or an order of the orbitals or charges.", "The crystal comes out as a metal with its U, which suits insulators: a U favours moments, and an order of charges or orbitals that would open a gap can be missed."]}, "run_times": {"this_property": ["Drawing of randomly displaced supercells: 1 s on 4 vCPUs (AMD EPYC).", "r²SCAN+U single point, 36 runs (spin-polarised): from 68 s (66 atoms, 24 k-points) to 13 min (110 atoms, 50 k-points) on 16 vCPUs, summing to 2.1 h.", "phono3py and FourPhonon, phonon Boltzmann transport with three-phonon scattering and randomly sampled four-phonon processes, after a fit of force constants to given forces (22 atoms, 343 three-phonon q-points): 73 s on 16 vCPUs (AMD EPYC).", "Together these used 34 vCPU-hours."]}}